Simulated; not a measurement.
{"formula": "AgCuOsCl6", "space_group": "P-31c", "property": "magnetic ground state among collinear orders", "method": {"name": "r²SCAN", "program": "dft", "known_error": "On insulators without a U in our tests, it told rightly whether a magnet has a net moment or is an antiferromagnet in 124 of 135, missed measured ordered moments by 0.4 μB on average, and gave an order to 9 of 22 that really have none. Its competing phases and elements may have used any of our builds. Put on one zero, their energies agreed within 0.13 meV per atom in nine of ten, but about one magnetic run in fifty ended in another state."}, "notes": ["The moments are spins alone, and a site's is that within a sphere whose radius is about 0.4 of its atom's shortest bond. That holds only a third to three quarters of a 4d or 5d ion's spin.", "The values with spin–orbit coupling rest on a further run, with no atom moved and the spins started along c. All the others leave it out.", "r²SCAN binds monovalent Cu in halides too weakly against divalent Cu and the metal, by 0.3 to 0.5 eV for each Cu atom in our tests against measurement. So it makes the real CuCl, CuBr and CuI unstable, and halides with less Cu too stable.", "The magnetic orders were compared without spin–orbit coupling, which is strong on Os, and can change which is lowest."], "caution": "Some of these results are doubtful; see the notes after them.", "values": {"magnetic_order": "antiferromagnetic", "kind_of_order_is_decided_in_this_method": true, "net_moment_μB_per_formula_unit": 0.0, "site_moments_μB": {"Cu": [0.32, -0.32], "Os": [0.85, -0.85], "Cl": [0.06, -0.06]}, "with_spin_orbit": {"sizes_of_spin_moments_μB": {"Cu": 0.31, "Os": 0.78}}, "without_it_on_the_same_k_points": {"sizes_of_spin_moments_μB": {"Cu": 0.32, "Os": 0.85}}, "list_of_orders": [{"order": "the ground state's order (spins opposed in none of the Cu–Os pairs at 3.60 Å, all at 5.81 Å and none at 7.19 Å)", "energy_meV_per_magnetic_atom": -5.7}, {"order": "spins opposed in none of the Cu–Os pairs at 3.60 Å, half at 5.81 Å and none at 7.19 Å", "energy_meV_per_magnetic_atom": -2.7}, {"order": "parallel spins", "energy_meV_per_magnetic_atom": 0}, {"order": "spins opposed in 1/3 of the Cu–Os pairs at 3.60 Å, none at 5.81 Å and 2/3 at 7.19 Å", "energy_meV_per_magnetic_atom": 44}]}, "structure": {"cell": {"a": 6.23, "c": 11.627}, "sites": [["Ag", "2b", 0, 0, 0], ["Cu", "2c", "1/3", "2/3", 0.25], ["Os", "2d", "2/3", "1/3", 0.25], ["Cl", "12i", 0.0139, 0.3652, 0.636]], "relaxed_in": "r²SCAN", "starting_structure": "a calculated one from the Alexandria database"}, "ground_state": {"method": "r²SCAN", "program": "dft", "energy_above_hull_meV_per_atom": 34}, "notes_on_the_results": {"notes": ["By their coarse meshes of k-points, the list's energies can be several meV off.", "Spins are parallel out to 6.23 Å, and opposed in all of the Os–Os pairs at 6.84 Å and in all at 9.25 Å. The spins form alternating (001) layers, 5.8 Å apart.", "This is the lowest state found from 14 collinear starts. The list's distances and energies, per Os, are from rougher runs with fewer k-points, on the structure relaxed from parallel spins. With the full k-points, and relaxed only where that promised a gain, this state lies 5.4 meV per Os below parallel spins. Relaxing this order promised next to no gain, so its structure is the one to which the parallel start relaxed. The list leaves out further states, from +45 up.", "Without a U, the gap in r²SCAN of a compound with moments on an open d shell can be several times too narrow."]}}